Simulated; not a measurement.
{"formula": "FeIn2S4", "space_group": "I-42m", "property": "band gap and magnetic moments under pressure", "method": {"name": "r²SCAN+rVV10, from cells of slightly less and more volume with the shape and atoms relaxed, at 0 K", "program": "dft", "known_error": "In our tests of r²SCAN on nine mostly stiff crystals without moments, the gap's dE/d ln V was on average 1.0 eV from the measured one and its dE/dP 7 meV per GPa, though a soft crystal's error per GPa can be many times that, and those tests say nothing of a magnet's slopes."}, "notes": ["The remaining notes are on the crystal's structure and ground state.", "Without a U, the gap in r²SCAN+rVV10 of a compound with moments on an open d shell can be several times too narrow.", "r²SCAN+rVV10 can choose the wrong magnetic order, or give one to a crystal that really has none."], "caution": "The crystal's structure or ground state is in some doubt; see the notes after the results.", "values": {"gap_slope_with_pressure_meV_per_GPa": 40.5, "gap_slope_with_log_volume_eV": -1.56, "least_direct_gap_slope_with_log_volume_eV": -1.65, "log_moment_slope_with_log_volume": 0.04, "hydrostatic_bulk_modulus_GPa": 38.6}, "structure": {"cell": {"a": 5.554, "c": 10.929}, "sites": [["Fe", "2a", 0, 0, 0], ["In", "4d", 0, 0.5, 0.25], ["S", "8i", 0.2505, 0.2505, 0.112]], "relaxed_in": "r²SCAN+rVV10", "starting_structure": "a calculated one from the Alexandria database"}, "ground_state": {"method": "r²SCAN+rVV10", "program": "dft", "energy_above_hull_meV_per_atom": 36, "band_gap_eV": 0.48, "magnetic_order": "antiferromagnetic"}, "notes_on_the_results": {"notes": ["With 2% less and more volume (steps of 0.02 in ln V), and the shape and atoms relaxed, in the same magnetic order, the pressure changes by +0.81 and −0.73 GPa, which is a bulk modulus of 38.6 GPa. Each 1% of volume changes a by 0.31% and c by 0.37%.", "The r²SCAN+rVV10 gap changes by +31 meV when squeezed and by −32 meV when stretched, so dE/d ln V is −1.56 eV and dE/dP is 40.5 meV per GPa.", "The least direct gap changes by +32 meV when squeezed and by −33 meV when stretched, so its dE/d ln V is −1.65 eV and its dE/dP is 42.7 meV per GPa.", "The integral of the spin density's size, which is 0.57 μB per atom, changes by −0.09% when squeezed and by +0.08% when stretched, so d ln m/d ln V is 0.04.", "The remaining notes are on the crystal's structure and ground state.", "Another structure of this formula, one from the Materials Project in space group Fd-3m, lies 28 meV per atom below the crystal."]}, "run_times": {"this_property": ["r²SCAN+rVV10 relaxation in a fixed cell, 7 runs (14 atoms, 120 k-points, spin-polarised): from 18 s (1 step) to 36 s (5 steps) on 16 vCPUs (AMD EPYC), summing to 3.3 min.", "r²SCAN+rVV10 single point with band energies, 3 runs (14 atoms, 120 k-points, spin-polarised): from 19 s to 27 s (both of those: bands at 42 k-points) on 16 vCPUs (AMD EPYC), summing to 70 s.", "Together these used 71 vCPU-minutes."]}}